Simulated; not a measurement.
{"fragment": "CH3N(C)CH", "formula": "C3H4N", "face": "Ni(111)", "about": "Part of a network of reactions for the thermal atomic layer deposition of Ni on itself. The slab was cut from the crystal at rev-vdW-DF2's lattice (a = 3.497 Å), and is 6.1 Å thick, with its lowest 50% of atoms held. It's a magnet in rev-vdW-DF2, with up to 0.7 μB on an atom, and the learned potentials that proposed its structures take no spin. In rev-vdW-DF2's tests of this slab with Cl, CO and an adatom, a finer k-mesh than the energies' moved an energy of adsorption by up to 0.01 eV (0.8%), a wider cell (where the site was the same) by 0.007 eV (0.4%), and more held layers by 0.01 eV (0.6%), where the percentages are of those energies' mean size. r²SCAN+rVV10 makes the clean slab a stronger magnet than rev-vdW-DF2 does (0.81 μB an atom against 0.65), and can stand apart on it: counted from CH₄ and H₂, it puts a C atom 0.48 eV higher, against at most 0.13 on the pure metals without spin.", "method": "Plane-wave PAW DFT. rev-vdW-DF2 made the structures and vibrations, from starts that learned potentials proposed, and r²SCAN+rVV10, optB88-vdW and RPBE are single points on those structures. optB88-vdW is close kin to rev-vdW-DF2, so their agreement shows little, and RPBE has no dispersion, so it binds large fragments too weakly. A star marks what is adsorbed. Each fragment is alone in its cell on a clean face, where a film that grows is crowded and rough. Energies are electronic, with no zero-point energy unless they say so. The slab is Ni64, with its lowest 32 atoms held, in a cell of 0.85 nm² by 22.5 Å, with a dipole correction. Its k-mesh is 2×2 shifted for structures and 3×3 shifted for energies, which are extrapolated from a Gaussian smearing of 0.2 eV. Each energy had a search for lower electronic states. rev-vdW-DF2's also tested for a magnet, and the other methods have spin only where it found one. Free molecules and solids were relaxed in rev-vdW-DF2 too, in cells and meshes of their own, and each method has one cutoff for them and the slab. Atoms count as bonded within 1.22 times the sum of their covalent radii plus 0.1 Å, and hollows of different stacking aren't told apart. Wavenumbers are with the slab held still, so by the reduced mass the stretch of a bond to one of its atoms is too low, by up to about half where that atom is much the lighter.", "search": "The learned potential PET-MAD relaxed 112 starts, which were made by docking it at random sites. It then tried 64 changes to the lowest. Another learned potential relaxed 144 more starts. DFT relaxed 5 of the proposed structures.", "known_errors": ["Against 9 binding energies of H, O and small molecules on Ru, Rh and Ir, derived from measurements, the mean absolute error was 0.33 eV (29% of the mean size) in rev-vdW-DF2, 0.49 (43%) in r²SCAN+rVV10, 0.33 (29%) in optB88-vdW and 0.29 (25%) in RPBE. In rev-vdW-DF2, all of them were too strong. RPBE's error is mostly that of NH₃ and two alkanes, which it binds too weakly or not at all. In rev-vdW-DF2, 7 differences between them of over 0.2 eV (0.61 on average) were 25% off, and 100% had the right sign. So rev-vdW-DF2 missed our pass mark (0.2 eV and 25%, with differences under 50% off and 85% right in sign). Trends between faces are barely tested. No measured case had a halogen, a precursor or a large ligand, or was on Mo or a compound.", "A random 75 early fragments were searched again, about three times as hard and from another seed. In rev-vdW-DF2 that found a state over 0.1 eV lower (3% of a mean formation energy) in 6 of them, by at most 0.8 eV. The larger ones among them had had about 50 to 65 starts on PET-MAD, where later ones have 112."], "first_starts_that_became_something_else_on_PET-MAD": {"cyclo[CCHN(CH3)]*": 1}, "formation_energy_eV": {"reaction": "3 CH4(g) + NH3(g) → CH3N(C)CH* + 5.5 H2(g)", "rev-vdW-DF2": 3.97, "r²SCAN+rVV10": 4.6, "optB88-vdW": 4.03, "RPBE": 5.52, "range": "1.55 eV, 34% of their mean size (0.63 eV without RPBE)", "signs": "agree"}, "in_rev-vdW-DF2": {"bonded": "C to 3 Ni (×2); N to 1 Ni", "bonds_to_the_slab_Å": {"C1–Ni(s)": [1.82, 1.83, 1.92], "N2–Ni(s)": [2.21], "C3–Ni(s)": [1.89, 2.12, 2.2]}, "own_bonds_Å": {"C1–N2": 1.39, "N2–C3": 1.42, "C3–H4": 1.1, "N2–C5": 1.47, "C5–H6": 1.1, "C5–H7": 1.1, "C5–H8": 1.1}, "bader_charge_e": -0.55, "bader_charges_e": {"C1": -0.02, "N2": -1.06, "C3": 0.03, "H4": 0.06, "C5": 0.31, "H6": 0.04, "H7": 0.05, "H8": 0.05}, "work_function_eV": {"clean": 5.33, "with_it": 4.24}, "d_band_centre_of_the_bonded_atoms_when_clean_eV": -1.46, "moment_of_the_cell_μB": {"clean": 41.45, "with_it": 38.99}, "largest_move_of_a_slab_atom_Å": 0.18, "wavenumbers_cm-1": "73 93 162 223 270 322 338 444 577 614 640 844 972 1080 1118 1154 1290 1393 1423 1437 2926 2937 3013 3057", "poses_and_their_eV_above_it_on_the_structures_mesh": [["C to 3 Ni (×2); N to 1 Ni", 0.0], ["C to 3 Ni (×2); N to 1 Ni", 0.06], ["C to 3 Ni; C to 1 Ni", 0.11]], "structure_Å": "C1 0.00 0.00 1.18; N2 -0.70 0.82 2.06; C3 -1.04 2.09 1.53; H4 -1.54 2.69 2.31; C5 -1.31 0.29 3.27; H6 -1.24 1.04 4.07; H7 -2.37 0.05 3.08; H8 -0.78 -0.63 3.56; Ni(s) -0.02 -1.54 0.18; Ni(s) -1.36 0.59 -0.04; Ni(s) 1.26 0.61 0.02; Ni(s) -2.48 2.73 0.10; Ni(s) -0.02 2.78 0.10"}, "run_times": ["a search for a fragment's poses with the learned potential PET-MAD (72 atoms): 904 s on 16 vCPUs (Intel Xeon).", "relaxations with a learned potential, and not DFT (72 atoms): 17 s on one shared H100.", "rev-vdW-DF2 relaxation of a slab, 6 runs (64 to 72 atoms): 78 to 1,196 s each on 16 vCPUs (AMD EPYC, Intel Xeon).", "rev-vdW-DF2 single point on a slab, with a search for lower electronic states, 3 runs (64 to 72 atoms): 145 to 226 s each on 16 vCPUs (AMD EPYC, Intel Xeon).", "r²SCAN+rVV10 single point on a slab, with a search for lower electronic states, 2 runs (64 to 72 atoms): 550 to 700 s each on 16 vCPUs (Intel Xeon).", "optB88-vdW single point on a slab, with a search for lower electronic states, 2 runs (64 to 72 atoms): 158 to 569 s each on 16 vCPUs (AMD EPYC, Intel Xeon).", "RPBE single point on a slab, with a search for lower electronic states, 2 runs (64 to 72 atoms): 224 to 316 s each on 16 vCPUs (Intel Xeon).", "rev-vdW-DF2 force constants of an adsorbate by finite differences in the DFT code, 2 runs (72 atoms): 543 to 980 s each on 16 vCPUs (AMD EPYC, Intel Xeon)."]}